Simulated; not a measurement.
{"formula": "RbBiMnCl6", "space_group": "P-31c", "property": "effective masses", "method": {"name": "r²SCAN+U+rVV10 without spin–orbit coupling or phonons, as the bare bands' conductivity masses, averaged over each edge's carriers at 300 K", "program": "The DFT code and BoltzTraP2 26.3.1"}, "notes": ["A carrier's mass is the harmonic mean over directions.", "The distance to the next band is the least at one k-point, among the states within 0.1 eV of the edge.", "A density-of-states mass is that of one band with both spins which would hold as many carriers.", "Spin–orbit coupling on its heavy atoms can change the masses markedly.", "Spin–orbit coupling splits a degenerate valence top, and can make the holes' density-of-states mass lighter.", "The moments are held in their order, which a real crystal may have lost at 300 K. Another order, even of nearly the same energy, can halve or double a heavy mass.", "These masses can depend strongly on the U, and with the same U two codes differed by a quarter in one of our tests. Real carriers in such a crystal may hop as small polarons, which are left out.", "The remaining notes are on the crystal's structure and ground state.", "In our tests on five chlorides and bromides, the gap in r²SCAN with a U was up to 1.5 eV too narrow.", "With spin–orbit coupling a gap in r²SCAN+U+rVV10 is usually too narrow, so it needn't be nearer the real one than the gap without.", "r²SCAN+U+rVV10 can choose the wrong magnetic order, or give one to a crystal that really has none."], "caution": "Some of these results are doubtful; see the notes after them.", "values": {"electron_mass_mₑ": 1.6, "electron_masses_by_direction_mₑ": {"in the ab plane": 1.2, "along c": 5.2}, "electron_density_of_states_mass_mₑ": 1.1, "effective_density_of_conduction_states_at_300_K_per_cm3": 3e+19, "conduction_bottom_at": "Γ", "distance_to_the_next_conduction_band_of_its_spin_eV": 0.0, "distance_to_the_conduction_bottom_of_the_other_spin_eV": 0.07, "hole_mass_mₑ": 19, "hole_masses_by_direction_mₑ": {"in the ab plane": 16, "along c": 35}, "hole_density_of_states_mass_mₑ": 11, "effective_density_of_valence_states_at_300_K_per_cm3": 9.3e+20, "valence_top_at": "Γ", "distance_to_the_next_valence_band_of_its_spin_eV": 0.0, "distance_to_the_valence_top_of_the_other_spin_eV": 0.37}, "structure": {"cell": {"a": 6.863, "c": 13.882}, "sites": [["Rb", "2b", 0, 0, 0], ["Bi", "2c", "1/3", "2/3", 0.25], ["Mn", "2d", "2/3", "1/3", 0.25], ["Cl", "12i", 0.0189, 0.3829, 0.6419]], "relaxed_in": "r²SCAN+U+rVV10 (U = 1.7 eV on Mn)", "starting_structure": "a calculated one from the Alexandria database"}, "ground_state": {"method": "r²SCAN+U+rVV10", "program": "dft", "energy_above_hull_meV_per_atom": 23, "magnetic_order": "ferromagnetic", "kind_of_order_is_decided_in_this_method": false}, "notes_on_the_results": {"notes": ["Two bands of one spin meet at the valence top, to within 5 meV.", "The remaining notes are on the crystal's structure and ground state.", "The magnetic order is undecided, since the lowest states are too close to rank with confidence.", "The gap depends on the order: in r²SCAN+U+rVV10 and on the same k-points, another state, with opposed spins and no net moment, has a gap that is 0.05 eV wider."], "on_the_method": {"known_error": "We have no test on magnets or on bands as narrow as its holes', whose masses depend strongly on the functional and the U, and whose real carriers often hop as small polarons."}}, "run_times": {"this_property": ["r²SCAN+U+rVV10 single point with band energies, 5 runs (18 atoms, 75 k-points, spin-polarised): from 22 s (bands at 75 k-points) to 2.5 min (bands at 320 k-points) on 16 vCPUs, summing to 5.0 min.", "BoltzTraP2, band interpolation and Boltzmann transport (18 atoms, 20 bands, 103 irreducible k-points): 5 s on 4 vCPUs (AMD EPYC).", "Together these used 81 vCPU-minutes."]}}